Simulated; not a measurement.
{"formula": "PbSe", "space_group": "Fm-3m", "property": "an insulator's gap by self-consistent GW, with excitons in the screening", "method": {"name": "QSGW with the vertex, starting from the crystal as relaxed in r²SCAN+rVV10", "program": "VASP 6.6.1; our DFT code", "as_run": ["QSGW with the vertex, by VASP on top of our DFT code's G₀W₀, on the structure that r²SCAN+rVV10 relaxed in our DFT code, without spin–orbit coupling or phonons. Starting from HSE06, the levels and orbitals are iterated in both G and the screening, first plainly and then with the attraction between electrons and holes in the screening."], "by_quantity": ["band gap, least direct gap: QSGW with the vertex"], "in_general": "Quasiparticle self-consistent GW, with a vertex that adds the attraction between electrons and holes to its screening, and so removes most of plain QSGW's excess. A like method missed measured gaps by 0.3 eV on average over 101 crystals (Großmann and colleagues, 2025). Spin–orbit coupling and phonons, which both narrow gaps, are left out. Our DFT code calculates the first step and VASP the further cycles. Our own scripts extrapolate the first step in plane waves and k-points, add the cycles' change, corrected for their coarse mesh, and interpolate onto denser bands."}, "notes": ["QSGW with the vertex, by VASP on top of our DFT code's G₀W₀, on the structure that r²SCAN+rVV10 relaxed in our DFT code, without spin–orbit coupling or phonons. Starting from HSE06, the levels and orbitals are iterated in both G and the screening, first plainly and then with the attraction between electrons and holes in the screening.", "The attraction between electrons and holes makes the electrons screen more strongly, and that is what narrows the gap.", "Spin–orbit coupling on Pb can narrow the gap by tenths of an eV or more where its p or d states form a band edge, above all a degenerate one."], "values": {"band_gap_by_QSGW_with_the_vertex_in_eV": 0.89, "least_direct_gap_by_QSGW_with_the_vertex_in_eV": 0.89}, "structure": {"cell": {"a": 6.14}, "sites": [["Pb", "4a", 0, 0, 0], ["Se", "4b", 0.5, 0.5, 0.5]], "relaxed_in": "r²SCAN+rVV10", "starting_structure": "a measured one from the Crystallography Open Database"}, "notes_on_the_results": {"notes": ["Band gap by QSGW with the vertex: 0.89 eV, direct, at L.", "Between the two edge states HSE06 gives a gap of 0.73 eV, one step of GW from it gives 0.91, QSGW gives 1.00 and QSGW with the vertex gives 0.89."], "on_the_method": {"caveats": ["The vertex's step is from 27 k-points, with 10 filled bands and 37 empty ones. The numerical error is about ±0.17 eV, its largest part from the first step's extrapolations."], "uncertainty_of_the_calculation": {"band gap": "0.17 eV"}}}, "run_times": {"this_calculation": ["Our DFT code, G₀W₀@HSE06 quasiparticle energies with their ground state, 2 runs (2 atoms, 146 bands, 100 eV screening cutoff): 42 s (128 k-points) and 2.3 min (7×7×7 k-mesh) on 4 vCPUs (Intel Xeon).", "Our DFT code, G₀W₀@r²SCAN quasiparticle energies with their ground state, 4 runs (2 atoms, 2×2×2 k-mesh): from 2 s (146 bands, 100 eV screening cutoff) to 3.2 min (1,951 bands, 600 eV screening cutoff) on 4 vCPUs (Intel Xeon), summing to 4.7 min.", "Our DFT code, r²SCAN+rVV10 single point with band energies, 2 runs (2 atoms, 7×7×7 k-mesh): 2 s (bands at 24 k-points) and 2 s (bands at 3 k-points) on 4 vCPUs (Intel Xeon)."]}}